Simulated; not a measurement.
{"formula": "Li3ErY2Se6", "space_group": "C2/m", "property": "effective masses", "method": {"name": "r²SCAN without spin–orbit coupling or phonons, as the bare bands' conductivity masses, averaged over each edge's carriers at 300 K", "program": "Our DFT code and BoltzTraP2 26.3.1", "known_error": "We have no test with 4f electrons in the core, and in our tests against HSE06 with spin–orbit coupling, r²SCAN's mean masses were 8% off for the electrons of 12 semiconductors and 13% off for the holes of nine, which were mostly too light."}, "notes": ["A carrier's mass is the harmonic mean over directions.", "The distance to the next band is the least at one k-point, among the states within 0.1 eV of the edge.", "Real 4f levels, which are left out, can lie within the gap, and then take the place of a band edge.", "Coordinates of k are in the reciprocal axes of the conventional cell.", "The remaining notes are on the crystal's structure and ground state.", "Er is calculated as trivalent, with its 4f electrons held in the core, so their moment and levels are left out. Its PAW file is pslibrary's, regenerated with an added f projector that was set by agreement with VASP.", "The gap in r²SCAN is usually too narrow, but the 4f levels that are left out, above all Pr's and Tb's, can really lie inside a wide gap, and make the real one narrower still."], "structure": {"cell": {"a": 7.011, "b": 12.146, "c": 6.895, "beta": 109.81}, "sites": [["Li", "2a", 0, 0, 0], ["Li", "4g", 0, 0.3338, 0], ["Er", "2d", 0, 0.5, 0.5], ["Y", "4h", 0, 0.1667, 0.5], ["Se", "4i", 0.2529, 0, 0.7506], ["Se", "8j", 0.2489, 0.3347, 0.751]], "relaxed_in": "r²SCAN", "starting_structure": "a calculated one from the Alexandria database"}, "values": {"electron_mass_mₑ": 0.46, "electron_masses_by_direction_mₑ": {"along a": 0.42, "along b": 0.43, "normal to the ab plane": 0.56}, "electron_density_of_states_mass_mₑ": 1.2, "effective_density_of_conduction_states_at_300_K_per_cm3": 3.3e+19, "conduction_bottom_at": "zone-boundary point k = (0.5, 0.5, −0.5)", "distance_to_the_next_conduction_band_eV": 0.54, "hole_mass_mₑ": 0.77, "hole_masses_by_direction_mₑ": {"normal to the ab plane": 0.36, "along a": 1.9, "along b": 1.9}, "hole_density_of_states_mass_mₑ": 2.1, "effective_density_of_valence_states_at_300_K_per_cm3": 7.8e+19, "valence_top_at": "near k = (0.09, 0, −0.03)", "distance_to_the_next_valence_band_eV": 0.01}, "ground_state": {"method": "r²SCAN", "program": "our DFT code", "energy_above_hull_meV_per_atom": 0, "magnetic_order_without_4f_moments": "none"}, "run_times": {"this_property": ["Our DFT code, r²SCAN single point with band energies, 6 runs (12 atoms, 36 k-points): from 7 s (bands at 124 k-points) to 25 s (bands at 320 k-points) on 16 vCPUs, summing to 81 s.", "Our DFT code, r²SCAN single point with band energies (12 atoms, 36 k-points, bands at 1 k-point): 10 s on 4 vCPUs (Intel Xeon).", "BoltzTraP2, band interpolation and Boltzmann transport (12 atoms, 5 bands, 710 irreducible k-points): 28 s on 4 vCPUs (AMD EPYC).", "Together these used 24 vCPU-minutes."]}}